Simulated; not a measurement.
{"formula": "Ge5Si11", "space_group": "P1", "property": "point defect", "of": {"defect": "Sn on Ge's site", "site": ["Ge", "1a", 0.4946, 0.4347, 0.6924]}, "method": {"name": "HSE06 supercell at one k-point, with the atoms held where r²SCAN left them after a search in PBEsol, and corrected for its size", "program": "VASP 6.6.1, with our DFT code for the band gap and the permittivities, and pydefect 0.10.1 for the correction", "known_error": "This sort of defect wasn't checked systematically, but donors' levels deeper than 0.1 eV were 0.3 eV from measured ones on average, and anion vacancies' 0.5 eV."}, "notes": ["VASP then ran HSE06 on one of the defect's structures and on the perfect cell, with the atoms held. Those are the states that were stable in r²SCAN or might become so, and the hybrid hasn't tested any other charge. The valence-band top is the perfect cell's highest level, moved by r²SCAN's step from its k-point to the true top, and the gap of 1.1 eV is HSE06's by our DFT code.", "An electron that might trap itself beside it wasn't sought. Only the nearest neighbours are listed, so longer bonds may be left out."], "values": {"host_band_gap_eV": 1.08, "stable_charges": [0], "transition_levels": []}, "structure": {"cell": {"a": 6.746, "b": 10.303, "c": 10.304, "alpha": 81.78, "beta": 83.73, "gamma": 70.9}, "sites": [["Ge", "1a", 0, 0, 0], ["Ge", "1a", 0.0012, 0.2508, 0.2502], ["Ge", "1a", 0.0026, 0.8747, 0.3741], ["Ge", "1a", 0.3693, 0.6746, 0.7389], ["Ge", "1a", 0.3714, 0.4253, 0.4812], ["Ge", "1a", 0.3719, 0.0438, 0.6136], ["Ge", "1a", 0.4946, 0.4347, 0.6924], ["Ge", "1a", 0.5025, 0.1852, 0.4356], ["Ge", "1a", 0.8723, 0.7317, 0.5513], ["Ge", "1a", 0.8784, 0.3564, 0.674], ["Si", "1a", 0.0007, 0.6251, 0.1264], ["Si", "1a", 0.0001, 0.375, 0.8794], ["Si", "1a", 0.3711, 0.2931, 0.8656], ["Si", "1a", 0.3738, 0.547, 0.1103], ["Si", "1a", 0.3793, 0.17, 0.2312], ["Si", "1a", 0.3799, 0.7965, 0.3584], ["Si", "1a", 0.379, 0.9192, 0.9876], ["Si", "1a", 0.4967, 0.8105, 0.562], ["Si", "1a", 0.4994, 0.3132, 0.0637], ["Si", "1a", 0.4984, 0.0608, 0.8182], ["Si", "1a", 0.5018, 0.9369, 0.188], ["Si", "1a", 0.502, 0.5654, 0.3093], ["Si", "1a", 0.5016, 0.6868, 0.9424], ["Si", "1a", 0.8707, 0.2367, 0.0467], ["Si", "1a", 0.8692, 0.9836, 0.7971], ["Si", "1a", 0.8729, 0.8577, 0.1716], ["Si", "1a", 0.8732, 0.4874, 0.2966], ["Si", "1a", 0.874, 0.608, 0.9261], ["Si", "1a", 0.878, 0.1089, 0.4239], ["Si", "1a", 0.9922, 0.7503, 0.7564], ["Si", "1a", 0.9958, 0.4991, 0.4983], ["Si", "1a", 0.9956, 0.1209, 0.6269]], "relaxed_in": "r²SCAN", "starting_structure": "a calculated one from the Open Quantum Materials Database"}, "ground_state": {"method": "r²SCAN", "program": "our DFT code", "energy_above_hull_meV_per_atom": 7, "magnetic_order": "none"}, "notes_on_the_results": {"notes": ["Charges from +2 to −2 were calculated, in a supercell of 64 atoms whose images lie 10.3 Å apart. There, at one mean-value k-point, away from Γ, VASP relaxed 15 defect structures with PBEsol, and then, with r²SCAN, the best at each charge that the defect held. A relaxation stops, often at its first step in the second functional, once it is predicted to gain under 4 meV more in the first or 8 meV in the second, and that gain is counted. One that runs out of steps may have up to 50 meV left. The size correction (after Kumagai and Oba) uses a static permittivity of 12.6 to 12.7 by axis. Of three sites it is on the one that is lowest at a charge of 0, by 0.07 and 0.07 eV in PBEsol. Its other charges were started only there, and on another site its levels may differ. Of the ten sites that Ge has, only three were calculated.", "The defect is neutral at every Fermi level, with no level found in the gap. No positive state was found to be stable in the gap. No negative state was found to be stable in the gap.", "Counting from the valence-band top, the study from r²SCAN's energies, in the same gap, has no level in the gap.", "At a charge of 0, it has 1 Si at 2.54 Å and 3 Ge at 2.57 Å, where Ge had 1 Si at 2.39 Å and 3 Ge at 2.44 Å.", "The remaining notes are on the crystal's structure and ground state.", "At its size, the gap in r²SCAN is typically 20 to 40% too narrow, by our tests, and can be under half the real one."]}, "run_times": {"this_property": ["Our DFT code, r²SCAN single point (32 atoms, 18 k-points): 14 s on 16 vCPUs (AMD EPYC).", "Our DFT code, HSE06 single point with band energies (32 atoms, 16 k-points, bands at 7 k-points): 7.6 min on 32 vCPUs (AMD EPYC).", "Our DFT code, r²SCAN single point with band energies (32 atoms, 32 k-points, bands at 4 k-points): 20 s on 16 vCPUs (AMD EPYC).", "Our DFT code, r²SCAN DFPT Γ-point phonons, permittivity and Born charges with their ground state (32 atoms, 40 k-points, 105-point k-mesh for the density and further k-points of its own for the field's response): 24 min on 16 vCPUs (AMD EPYC).", "pydefect, finite-size charge corrections, 12 runs: 2 to 3 s each on 4 vCPUs (AMD EPYC), summing to 28 s.", "Its runs, timed or not, include those on the perfect crystal, and the semilocal search for the defect's structures."]}}